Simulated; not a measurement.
{"formula": "NbRuPd", "space_group": "Cmcm", "property": "Mössbauer parameters", "of": {"nucleus": "99Ru"}, "method": {"name": "r²SCAN", "program": "dft", "known_error": "In our tests its isomer shifts missed 11 measured ones by 0.06 mm/s on average, of a range of 1.9."}, "notes": ["The parameters are for atoms at rest. Velocities are for the γ ray of 89.4 keV. The coupling is eQVzz, for the excited level's tabulated quadrupole moment Q of +231 mb (Stone, IAEA, INDC(NDS)-0833, 2021).", "The isomer shift is against Ru metal, from the density at the nucleus by a straight line that is fitted to the measured shifts of 11 sites. Four of those are complex ions, which we calculated in salts of our own choice. We haven't compared this nucleus's calculated couplings with measured ones."], "values": {"sites": {"Ru": {"isomer_shift_mm_per_s": -0.04, "quadrupole_coupling_mm_per_s": -0.43, "Vzz_1e21_V_per_m2": -5.55, "asymmetry": 0.53, "Vzz_axis": "along b"}}}, "structure": {"cell": {"a": 3.124, "b": 13.705, "c": 4.311}, "sites": [["Nb", "4c", 0, 0.0948, 0.25], ["Ru", "4c", 0, 0.4324, 0.25], ["Pd", "4c", 0, 0.7616, 0.25]], "relaxed_in": "r²SCAN", "starting_structure": "a calculated one from the Alexandria database"}, "ground_state": {"method": "r²SCAN", "program": "dft", "energy_above_hull_meV_per_atom": 63, "magnetic_order": "none"}, "notes_on_the_results": {"notes": ["By Löwdin's projections, Ru's d orbitals hold 7.32 electrons, and dxy + dx²−y² − (dxz + dyz)/2 − dz² is −0.08, with z along the axis of Vzz. These counts move charge from anions to cations, so they compare only between sites with like neighbours, and to about 0.03 electron. A positive imbalance makes Vzz more positive, but uneven p orbitals, which aren't counted, often outweigh it."]}, "run_times": {"this_property": ["r²SCAN single point with electric field gradients (6 atoms, 4,480 k-points): 19 s on 16 vCPUs (AMD EPYC).", "r²SCAN single point with electric field gradients (6 atoms, 1,980 k-points): 35 s on 4 vCPUs (AMD EPYC).", "r²SCAN single point (6 atoms, 960 k-points): 27 s on 4 vCPUs (AMD EPYC).", "Together these used 9.2 vCPU-minutes."]}}